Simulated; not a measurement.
{"formula": "Ba2ZnGe2O7", "space_group": "P-42_1m", "property": "surface energy and band edges", "of": {"face": "(1 1 0)", "terminations": ["Ba, with 2 O at 0.55 Å beneath it as cut", "GeO, with 2 O at 0.69 Å beneath it as cut"]}, "method": {"name": "r²SCAN on a slab, with HSE06 for the band edges that are marked so", "program": "dft", "known_error": "In our tests on ten faces, ionisation energies were on average 0.4 eV off in HSE06 and 0.8 in r²SCAN, and up to 1.1 and 1.7 too low (MgO), and seven faces' affinities 0.3 and 0.4 eV off on average, and up to 0.9 and 1.2; the surface energy is untested."}, "notes": ["The band edges are the crystal's own, and leave out the face's states in the gap, which either side may hold.", "The cut isn't flat, but goes round some atoms.", "The cut breaks 10.6 Ba–O (2.67 to 3.00 Å), 3.0 Zn–O (1.97 Å) and 1.5 Ge–O (1.80 Å) bonds per nm², for the two new faces together.", "The slab's two sides differ, so its energy and stress are their means, and any pair of numbers is in the order of the terminations.", "The slab is bare and stoichiometric. A learned potential (PET-OMat) chose its cut and starting positions, from which r²SCAN relaxed it, with its middle held. A reconstruction may have been missed.", "The remaining notes are on the crystal's structure and ground state.", "The gap in r²SCAN is typically 20 to 30% too narrow, by our tests."], "values": {"mean_surface_energy_J_per_m2": 0.96, "ionisation_energy_eV": [4.95, 6.84], "electron_affinity_eV": [1.18, 3.07], "ionisation_energy_hse06_eV": [5.86, 7.68], "electron_affinity_hse06_eV": [0.82, 2.64], "empty_surface_states_below_conduction_bottom_eV": 0.36, "mean_tensile_surface_stress_averaged_over_directions_N_per_m": -0.2, "outer_atoms_move_out_from_slab_middle_A": [{"Ba": -0.24}, {"Ge": -0.23, "O": 0.01}]}, "structure": {"cell": {"a": 8.364, "c": 5.574}, "sites": [["Ba", "4e", 0.1652, 0.6652, 0.4924], ["Zn", "2a", 0, 0, 0], ["Ge", "4e", 0.3587, 0.8587, 0.0387], ["O", "2c", 0, 0.5, 0.8421], ["O", "4e", 0.3614, 0.8614, 0.7295], ["O", "8f", 0.0798, 0.183, 0.8134]], "relaxed_in": "r²SCAN", "starting_structure": "a calculated one from the Materials Project", "slab": {"atoms": 72, "thickness_A": 17.7, "surface_cell": {"a": 5.57, "b": 11.83, "gamma": 90.0}}}, "ground_state": {"method": "r²SCAN", "program": "dft", "energy_above_hull_meV_per_atom": 0, "magnetic_order": "none"}, "run_times": {"this_property": ["The learned potential PET-OMat, first guess at the structure, which DFT may not use (24 atoms): 10 s on 4 vCPUs (Intel Xeon).", "The learned potential PET-OMat, screening and relaxations of candidate slabs, 3 runs (at most 128 atoms): from 3.6 min (1 face) to 12 min (13 faces) on 16 vCPUs, summing to 20 min.", "r²SCAN relaxation in a fixed cell, 6 runs (cell with vacuum): from 40 s (48 atoms, 6 k-points, 8 steps) to 3.1 min (120 atoms, 4 k-points, 7 steps) on 16 vCPUs (AMD EPYC), summing to 7.9 min.", "r²SCAN single point, 9 runs (cell with vacuum): from 17 s (48 atoms, 6 k-points) to 85 s (120 atoms, 6 k-points) on 16 vCPUs (AMD EPYC), summing to 6.5 min.", "r²SCAN single point, 3 runs (24 atoms): from 22 s (36 k-points) to 32 s (40 k-points) on 4 vCPUs (AMD EPYC), summing to 85 s.", "r²SCAN single point with band energies, 3 runs (cell with vacuum): from 1.7 min (72 atoms, 8 k-points, bands at 18 k-points) to 3.9 min (120 atoms, 6 k-points, bands at 14 k-points) on 16 vCPUs (AMD EPYC), summing to 7.5 min.", "r²SCAN single point with band energies (24 atoms, 16 k-points, bands at 1 k-point): 14 s on 4 vCPUs (AMD EPYC).", "HSE06 single point (24 atoms, 16 k-points): 26 s on 16 vCPUs (AMD EPYC).", "HSE06 single point, 3 runs (cell with vacuum): from 1.8 min (48 atoms, 6 k-points) to 2.7 min (72 atoms, 4 k-points) on 16 vCPUs (AMD EPYC), summing to 6.3 min.", "r²SCAN single point (48 atoms, 6 k-points, cell with vacuum): 21 s on 16 vCPUs (AMD EPYC).", "Together these used 13 vCPU-hours.", "These runs were for 3 cuts of its faces together."]}}